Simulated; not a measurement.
{"formula": "Nb4AuC3", "space_group": "P6_3/mmc", "property": "plasma frequency and Fermi velocity", "method": {"name": "r²SCAN", "program": "The DFT code and BoltzTraP2 26.3.1", "known_error": "In our tests on 28 metals, its plasma frequencies missed the measured ones by 13% in the median and were mostly too high, most of all in the magnets Fe and FeSn, at 1.7 and 2.6 times the measured."}, "notes": ["BoltzTraP2 interpolated the bands from 644 irreducible k-points. The sums over the Fermi surface are at 300 K, without spin–orbit coupling. The plasma frequency is Drude's, unscreened. All electrons are taken to have one mean free path λ, which isn't calculated. Correlations that make electrons heavier are left out."], "values": {"plasma_frequency_eV": 3.85, "rms_fermi_velocity_1e5_m_per_s": 3.96, "resistivity_times_mean_free_path_1e-16_ohm_m2": 14.2, "lowest_plasma_frequency_eV": 2.73, "highest_plasma_frequency_eV": 4.3, "resistivity_times_mean_free_path_along_best_axis_1e-16_ohm_m2": 11.6, "resistivity_times_mean_free_path_along_worst_axis_1e-16_ohm_m2": 26.4}, "structure": {"cell": {"a": 3.153, "c": 24.393}, "sites": [["Nb", "4e", 0, 0, 0.1557], ["Nb", "4f", "1/3", "2/3", 0.0546], ["Au", "2c", "1/3", "2/3", 0.25], ["C", "2a", 0, 0, 0], ["C", "4f", "1/3", "2/3", 0.6081]], "relaxed_in": "r²SCAN", "starting_structure": "a calculated one from the Open Quantum Materials Database"}, "ground_state": {"method": "r²SCAN", "program": "dft", "energy_above_hull_meV_per_atom": 35, "magnetic_order": "none"}, "notes_on_the_results": {"notes": ["The plasma frequency is 4.30 eV in the ab plane and 2.73 along c, with a root mean square of 3.85. On their own k-mesh, these sums have 0.47 states per eV and atom at the Fermi level.", "The resistivity times λ is 11.6 × 10⁻¹⁶ Ω m² in the ab plane and 26.4 along c, with a harmonic mean of 14.2."]}, "run_times": {"this_property": ["r²SCAN single point with band energies, 7 runs (16 atoms, 294 k-points): from 11 s (bands at 54 k-points) to 37 s (bands at 320 k-points) on 16 vCPUs (Intel Xeon), summing to 2.6 min.", "BoltzTraP2, band interpolation and Boltzmann transport, 4 runs (16 atoms, 9 bands): from 4 s (54 irreducible k-points) to 7 s (644 irreducible k-points) on 4 vCPUs (Intel Xeon), summing to 20 s.", "Together these used 44 vCPU-minutes."]}}